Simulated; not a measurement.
{"formula": "Na2CeNpSe4", "space_group": "P2/m", "property": "a calculation that gave no result", "of": {"calculation": "an absorption spectrum", "settings": {"gap": "HSE06", "wavelength": 589, "thickness": 500}}, "method": {"name": "an absorption spectrum, for the crystal as relaxed in r²SCAN+rVV10", "program": "dft"}, "notes": ["The remaining notes are on the crystal's structure and ground state.", "r²SCAN leaves the 4f electron of trivalent Ce at the Fermi level, which can make an insulator a metal. A partly filled 4f shell has several states in r²SCAN, and a calculation can end in one that is up to 0.1 eV per atom above the lowest.", "A partly filled 5f shell has several states in r²SCAN, and a calculation can end in one that is up to 0.1 eV per atom above the lowest, with another gap and another ranking of the magnetic orders.", "The ground state's moments on neptunium are the spins alone, without the orbital moments that spin–orbit coupling brings. The real moments on neptunium, and their order, may be quite different, or they may vanish.", "r²SCAN+rVV10 can choose the wrong magnetic order, or give one to a crystal that really has none."], "caution": "The crystal's structure or ground state is in some doubt; see the notes after the results.", "structure": {"cell": {"a": 7.401, "b": 4.271, "c": 7.265, "beta": 109.84}, "sites": [["Na", "1a", 0, 0, 0], ["Na", "1e", 0.5, 0.5, 0], ["Ce", "1f", 0, 0.5, 0.5], ["Np", "1g", 0.5, 0, 0.5], ["Se", "2m", 0.2494, 0, 0.74], ["Se", "2n", 0.2564, 0.5, 0.2617]], "relaxed_in": "r²SCAN+rVV10", "starting_structure": "a calculated one from the Alexandria database"}, "ground_state": {"method": "r²SCAN+rVV10", "program": "dft", "energy_above_hull_meV_per_atom": 0, "magnetic_order": "antiferromagnetic"}, "notes_on_the_results": {"notes": ["The electrons settled in another state when the spectrum was calculated.", "The remaining notes are on the crystal's structure and ground state.", "Beside the open 4f shell of trivalent Ce, the gap in r²SCAN+rVV10 usually opens at the 4f levels, and one of this size was typically a third of HSE06's in our tests."]}, "run_times": {"this_calculation": ["r²SCAN+rVV10 single point with independent-particle optics (16 atoms, 100 k-points, 1 k-point for the optics, 73 empty bands, spin-polarised): 17 min on 16 vCPUs (Intel Xeon)."]}}